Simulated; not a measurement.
{"formula": "CePt", "space_group": "Cmcm", "property": "relaxed structure and ground state", "method": {"name": "optB86b-vdW", "program": "VASP 6.6.1", "in_general": "The crystal is relaxed with density functional theory in VASP, a plane-wave PAW code, using optB86b-vdW, a nonlocal van der Waals functional, with spin. DFT starts from a learned potential's guess (PET-MAD or PET-OMat) where that lies near the starting structure, and from the starting structure too where the guess goes far. A few collinear magnetic orders are tried wherever a moment survives, and the relaxation keeps the starting symmetry unless such an order lowers it. All this is at 0 K, for perfectly ordered crystals, without zero-point energy, spin–orbit coupling or a Hubbard U. VASP gives the energies, forces and stresses, and our own optimiser moves the atoms and the cell, with the stress corrected for the finite cutoff.", "caveats": ["A partly filled f shell can have several states, which VASP didn't search, so this one may not be the lowest. We haven't tested this functional against measurements on such crystals."]}, "notes": ["Ce's 4f electrons are in the valence. Functionals often place such levels poorly, and we haven't tested optB86b-vdW on them.", "A partly filled f shell can have several states, which VASP didn't search, so this one may not be the lowest. We haven't tested this functional against measurements on such crystals."], "caution": "Some of these results are doubtful; see the notes after them.", "structure": {"cell": {"a": 3.824, "b": 11.021, "c": 4.391}, "sites": [["Ce", "4c", 0, 0.1364, 0.25], ["Pt", "4c", 0, 0.4051, 0.25]], "relaxed_in": "optB86b-vdW", "starting_structure": "a measured one from the Crystallography Open Database", "before_relaxation": {"space_group": "Cmcm", "cell": {"a": 3.884, "b": 10.845, "c": 4.516}, "sites": [["Ce", "4c", 0, 0.1362, 0.25], ["Pt", "4c", 0, 0.414, 0.25]]}}, "values": {"volume_Å3_per_atom": 23.13, "density_g_per_cm3": 12.03, "formation_energy_eV_per_atom": -1.044, "band_gap_eV": 0.0, "magnetic_order": "ferromagnetic", "net_spin_moment_μB_per_formula_unit": 0.61, "largest_atomic_spin_moment_μB": 0.54}, "measured": ["Measured at an unlisted temperature: a = 3.884 Å, b = 10.845 Å and c = 4.516 Å (Blanco et al., Journal of Magnetism and Magnetic Materials 108, 51, 1992; COD 1539783). The relaxed volume is 2.7% smaller. In the measured cell, the relaxed fractional coordinates put every atom within 0.10 Å of its measured place. One Pt atom's 2 nearest Pt in the measured crystal lie at a mean of 2.93 Å, and in the relaxed one the same atoms lie at a mean of 3.03 Å. Either the calculation or the measurement may be at fault, since published coordinates are often much less sure than the cell."], "notes_on_the_results": {"notes": ["Relaxed CePt: space group Cmcm, 4 atoms in the primitive cell, 23.13 Å³ per atom, 12.03 g/cm³", "Neighbours: Ce has 7 Pt (4 at 2.95, 1 at 2.96 and 2 at 3.19 Å) and 8 Ce (2 at 3.72, 2 at 3.82 and 4 at 3.84 Å). Pt has 7 Ce (4 at 2.95, 1 at 2.96 and 2 at 3.19 Å) and 2 Pt at 3.03 Å.", "Formation energy: −1.044 eV per atom, from fcc Ce (space group Fm-3m) and fcc Pt (space group Fm-3m).", "Magnetism: undecided, since the lowest states are too close to rank with confidence. One has opposed spins and no net moment, and the results here are for another, which is ferromagnetic, with a net moment of 0.61 μB per formula unit (μ₀M = 0.154 T). The moments within atomic spheres, whose radii are about 0.4 of each atom's shortest bond and so grow with it, are Ce 0.54 μB.", "This is the lowest state found from 11 collinear starts. On the structure relaxed from parallel spins, rougher runs with fewer k-points give the states these energies in meV per Ce, by the share of Ce–Ce pairs that are opposed: parallel, 0; all at 3.72 Å and half at 5.83 Å, +4.8; half at 3.72 Å and all at 5.83 Å (0.4 μB on Ce), +5.7; half at 3.72 Å and half at 5.83 Å, +7.3. With the full k-points, and relaxed only where that promised a gain, the best other state lies 2.9 meV per Ce higher. The list leaves out further states, from +7.3 up.", "Band gap (optB86b-vdW): none, so it is a metal. The density of states at the Fermi level, averaged over about 0.1 eV, is 2.77 per eV per atom. Its spin polarisation is 60%, in favour of the majority spin."]}, "run_times": {"this_calculation": ["VASP, optB86b-vdW single point, 22 runs: from 29 s (4 atoms, 240 k-points, light settings) to 16 min (8 atoms, 640 k-points, spin-polarised) on 16 vCPUs, summing to 71 min.", "VASP, optB86b-vdW single point (16 atoms, 72 k-points, spin-polarised, light settings): 8.2 min on 32 vCPUs (Intel Xeon).", "The learned potential PET-OMat, finite-difference Hessian to precondition DFT's relaxation, 5 runs (4 atoms): 11 to 13 s each on 4 vCPUs (AMD EPYC), summing to 59 s.", "VASP, optB86b-vdW relaxation, 5 runs (4 atoms): from 2.4 min (200 k-points, 4 steps) to 14 min (1,200 k-points, spin-polarised, 3 steps) on 16 vCPUs, summing to 45 min.", "VASP, optB86b-vdW single point with band energies (4 atoms, 1,280 k-points, bands at 204 k-points, spin-polarised): 5.7 min on 16 vCPUs (AMD EPYC).", "Together these used 37 vCPU-hours."]}}